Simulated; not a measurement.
{"formula": "SbTe3", "space_group": "C2/m", "property": "electric field gradients and quadrupole couplings", "method": {"name": "r²SCAN+rVV10", "program": "dft", "known_error": "In our tests on 74 crystals, 83 quadrupole couplings of various elements lay typically 10% from the measured ones, and within 25% four times in five, though small ones can be far off."}, "notes": ["Spin–orbit coupling is left out, which can move the gradients at and beside Sb and Te. In our tests it moved some heavy elements' by next to nothing, and Bi's in Bi₂Se₃ by over half."], "caution": "Some of these results are doubtful; see the notes after them.", "structure": {"cell": {"a": 7.649, "b": 4.386, "c": 7.854, "beta": 108.38}, "sites": [["Sb", "2a", 0, 0, 0], ["Te", "2d", 0, 0.5, 0.5], ["Te", "4i", 0.2548, 0, 0.7616]], "relaxed_in": "r²SCAN+rVV10", "starting_structure": "a calculated one from the Alexandria database"}, "values": {"sites": null}, "ground_state": {"method": "r²SCAN+rVV10", "program": "dft", "energy_above_hull_meV_per_atom": 111, "magnetic_order": "none"}, "notes_on_the_results": {"notes": ["The gradients are for atoms at rest. Vzz is the tensor's principal value of largest size, in 10²¹ V/m², and η its asymmetry. C_Q is the size of eQVzz/h, for ¹²¹Sb, which has spin 5/2 and Q = −543 mb (Stone, IAEA, INDC(NDS)-0833, 2021). A site's number counts its element's sites in the structure's order. None is given as a value, since a gradient at Sb didn't settle.", "The gradient at Sb didn't settle, since its Vzz of about +0.54 changes by 0.14 on a coarser mesh of k-points.", "Vzz at other sites: Te1 +9.09, Te2 +3.51.", "At another element's site that isn't called unsure, a coarser mesh of k-points may change the gradient by up to a quarter, or by 0.04 × 10²¹ V/m² where it is small.", "The remaining notes are on the crystal's structure and ground state.", "The crystal's structure is within 0.1 Å of space group R-3m."]}, "run_times": {"this_property": ["r²SCAN+rVV10 single point with electric field gradients, 2 runs (4 atoms): 18 s (3,249 k-points) and 36 s (8,112 k-points) on 16 vCPUs (AMD EPYC)."]}}